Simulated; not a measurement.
{"formula": "Sr6CaH12", "space_group": "R-3", "property": "electric field gradients and quadrupole couplings", "method": {"name": "r²SCAN", "program": "dft", "known_error": "In our tests on 74 crystals, none a known magnet or with a U, 83 quadrupole couplings lay typically 10% from the measured ones, but small ones can be far off, and in four salts with nearly degenerate d orbitals Fe's Mössbauer splittings were mostly 1.6 to 3 times too large."}, "notes": ["The gradients are for atoms at rest. Vzz is the tensor's principal value of largest size. A coupling is the size of eQVzz/h, for the isotope's tabulated quadrupole moment Q (Stone, IAEA, INDC(NDS)-0833, 2021). A site's number counts its element's sites in the structure's order.", "The gradients are those of the magnetic state, whose order, uneven filling of the orbitals or slight distortion can give a site a gradient or an asymmetry that the structure's symmetry forbids. Where it makes a site's atoms differ, the largest is given. An NQR line leaves out the hyperfine field of that order, which would split it.", "Our tests had no ²H."], "caution": "Some of these results are doubtful; see the notes after them.", "structure": {"cell": {"a": 10.827, "c": 10.088}, "sites": [["Sr", "18f", 0.0522, 0.25, 0.6563], ["Ca", "3a", 0, 0, 0], ["H", "18f", 0.0439, 0.2393, 0.4087], ["H", "18f", 0.045, 0.2148, 0.9042]], "relaxed_in": "r²SCAN", "starting_structure": "a calculated one from the Alexandria database"}, "values": {"sites": {"Sr": {"Vzz_1e21_V_per_m2": -3.29, "asymmetry": 0.91, "isotope": "87Sr", "quadrupole_coupling_size_MHz": 24.3, "highest_NQR_line_MHz": 3.76}, "Ca": {"Vzz_1e21_V_per_m2": 3.16, "asymmetry": 0.0, "Vzz_axis": "along c", "isotope": "43Ca", "quadrupole_coupling_size_MHz": 3.12, "highest_NQR_line_MHz": 0.669}, "H1": {"Vzz_1e21_V_per_m2": -0.05, "asymmetry": 0.43, "isotope": "2H", "quadrupole_coupling_size_MHz": 0.0037, "highest_NQR_line_MHz": 0.0032}, "H2": {"Vzz_1e21_V_per_m2": 0.11, "asymmetry": 0.38, "isotope": "2H", "quadrupole_coupling_size_MHz": 0.0073, "highest_NQR_line_MHz": 0.0062}}}, "ground_state": {"method": "r²SCAN", "program": "dft", "energy_above_hull_meV_per_atom": 60, "magnetic_order": "ferromagnetic"}, "notes_on_the_results": {"notes": ["At Sr, H1 and H2, a coarser mesh of k-points may change the gradient by up to a quarter, or by 0.04 × 10²¹ V/m² where it is small.", "Where the asymmetry is near 1, Vzz's sign and axis say little.", "The remaining notes are on the crystal's structure and ground state.", "DFT often gives a metal weak moments that the real one lacks, so this one's may not be real.", "The ground state's Fermi level lies about 0.6 eV above a gap of about 2.3 eV, with 2 electrons between them for every 19 atoms."]}, "run_times": {"this_property": ["r²SCAN single point with electric field gradients, 2 runs (19 atoms, spin-polarised): 51 s (540 k-points) and 56 s (275 k-points) on 16 vCPUs (Intel Xeon)."]}}